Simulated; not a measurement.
{"formula": "K2PuCl4F2", "space_group": "P-1", "property": "magnetic ground state among collinear orders", "method": {"name": "r²SCAN+U (U = 1 eV on Pu)", "program": "dft", "known_error": "Our tests don't give its error for the magnetic order of a compound of Np or Pu, and it can choose the wrong order, or give one to a crystal that really has none."}, "notes": ["The moments are spins alone, and a site's is that within a sphere whose radius is about 0.4 of its atom's shortest bond.", "The values with spin–orbit coupling rest on a further run, with no atom moved and the spins started along c. All the others leave it out. A small change in an actinide's spin doesn't show that the coupling matters little.", "The moments on plutonium are the spins alone, without the orbital moment, which opposes the spin and is usually as large or larger. The real moments on plutonium, and their order, may be quite different, or they may vanish."], "caution": "Some of these results are doubtful; see the notes after them.", "structure": {"cell": {"a": 5.815, "b": 6.589, "c": 6.648, "alpha": 68.55, "beta": 86.16, "gamma": 77.94}, "sites": [["K", "2i", 0.3661, 0.3808, 0.2852], ["Pu", "1a", 0, 0, 0], ["Cl", "2i", 0.1735, 0.3588, 0.784], ["Cl", "2i", 0.2461, 0.9132, 0.3495], ["F", "2i", 0.2801, 0.7713, 0.9339]], "relaxed_in": "r²SCAN+U (U = 1 eV on Pu)", "starting_structure": "a calculated one, made by putting other elements into a structure from the Materials Project or the Crystallography Open Database and relaxing it with the learned potential PET-OMat"}, "values": {"magnetic_order": "ferromagnetic", "kind_of_order_is_decided_in_this_method": false, "net_moment_μB_per_formula_unit": 4.0, "magnetisation_T": 0.2, "site_moments_μB": {"Pu": 3.47}, "with_spin_orbit": {"sizes_of_spin_moments_μB": {"Pu": 3.32}, "net_spin_moment_μB_per_formula_unit": 3.86}, "without_it_on_the_same_k_points": {"sizes_of_spin_moments_μB": {"Pu": 3.47}, "net_spin_moment_μB_per_formula_unit": 4.0}, "list_of_orders": [{"order": "spins opposed in none of the Pu–Pu pairs at 5.81 Å, all at 6.59 Å and all at 6.65 Å", "energy_meV_per_magnetic_atom": -0.2}, {"order": "spins opposed in all of the Pu–Pu pairs at 5.81 Å, all at 6.59 Å and all at 6.65 Å", "energy_meV_per_magnetic_atom": -0.1}, {"order": "parallel spins", "energy_meV_per_magnetic_atom": 0}, {"order": "spins opposed in all of the Pu–Pu pairs at 5.81 Å, none at 6.59 Å and none at 6.65 Å", "energy_meV_per_magnetic_atom": 0.0}]}, "ground_state": {"method": "r²SCAN+U", "program": "dft", "energy_above_hull_meV_per_atom": 30}, "notes_on_the_results": {"notes": ["By their coarse meshes of k-points, the list's energies can be several meV off.", "The lowest orders that were compared lie within 1 meV per magnetic atom of each other, so in this method the crystal would order only below about 10 K, if at all, unless other pairs of spins couple more strongly.", "The crystal's relaxation moved far from the starting structure.", "The crystal's relaxation began in space group C2/m with 9 atoms in the primitive cell, and didn't keep that symmetry.", "The magnetic order is undecided, since the lowest states are too close to rank with confidence. One of them has opposed spins and no net moment, and the values are for another.", "This is the lowest state found from 12 collinear starts. The list's distances and energies, per Pu, are from rougher runs with fewer k-points, on the structure relaxed from parallel spins. With the full k-points, and relaxed only where that promised a gain, the best other state lies within 0.1 meV per Pu of it. The gap depends on the order: in r²SCAN+U and on the same k-points, another state, with opposed spins and no net moment, has a gap that is 0.06 eV wider. In the rougher runs, an opposed order at +1.0 meV per Pu has a gap in r²SCAN+U that is 0.11 eV wider than parallel spins'. The list leaves out further states, from 0.0 up.", "The electrons with a U may settle in several states, and this is the lowest that a search found in this cell. The orbitals with a U have less symmetry than the starting structure, and the atoms were free to follow. An order of f orbitals can distort a crystal far more here than it really does."]}}